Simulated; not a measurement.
{"formula": "GaTaO4", "space_group": "C2/m", "property": "Bader charges", "method": {"name": "r²SCAN, with Bader's analysis of the density", "program": "our DFT code", "known_error": "In our tests on over 100 crystals, our DFT code's and VASP's mean charges of an element differed by 0.01 e in the median, and by about 0.3 e at most, in perchlorates, where our DFT code's match a calculation with all the electrons."}, "notes": ["Sites are numbered by element in the order of the structure's list, and are given only where an element's atoms differ by 0.05 e or more.", "A Bader charge is not an oxidation state: in a salt it's usually smaller, and in an alloy it also counts how the atoms share the space.", "Our own script averages the atoms' charges, and gives any maximum of the density on a bond between two like atoms of a non-metal or metalloid to those atoms.", "The values leave out spin–orbit coupling.", "The remaining notes are on the crystal's structure and ground state.", "In a wide-gap oxide of Ti, V, Nb, Ta, Mo or W, the gap in r²SCAN is typically 0 to 15% below the measured edge of absorption, by our tests."], "caution": "The crystal's structure or ground state is in some doubt; see the notes after the results.", "values": {"mean_charges_e": {"Ga": 2.05, "Ta": 3.01, "O": -1.27}, "charges_of_unlike_sites_e": {"O1": -1.27, "O2": -1.18, "O3": -1.32, "O4": -1.28}, "mean_basin_volumes_Å3": {"Ga": 7.2, "Ta": 9.6, "O": 14.2}}, "structure": {"cell": {"a": 12.488, "b": 3.803, "c": 6.599, "beta": 107.87}, "sites": [["Ga", "4i", 0.1964, 0, 0.3129], ["Ta", "4i", 0.1045, 0, 0.7286], ["O", "4i", 0.0548, 0, 0.3678], ["O", "4i", 0.1382, 0, 0.0154], ["O", "4i", 0.2583, 0, 0.6459], ["O", "4i", 0.3632, 0, 0.2989]], "relaxed_in": "r²SCAN", "starting_structure": "a calculated one from the Open Quantum Materials Database"}, "ground_state": {"method": "r²SCAN", "program": "our DFT code", "energy_above_hull_meV_per_atom": 11, "magnetic_order": "none"}, "notes_on_the_results": {"notes": ["The remaining notes are on the crystal's structure and ground state.", "The crystal lies 11 meV per atom above another structure of this formula, one built by analogy with a form of InTaO₄, in space group P2/c."]}, "run_times": {"this_property": ["Our DFT code, r²SCAN single point with Bader charges (12 atoms, 270 k-points): 22 s on 4 vCPUs (AMD EPYC)."]}}